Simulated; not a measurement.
{"formula": "BaSr2MgSi2O8", "space_group": "P-3m1", "property": "point defect", "of": {"defect": "K on Ba's site"}, "method": {"name": "r²SCAN supercell at one k-point, searched from several starting structures in PBEsol, relaxed in VASP, given its energies by single points in our DFT code, corrected for its size, and set against HSE06's band edges", "program": "VASP 6.6.1 for the supercells' structures, with our DFT code for their energies, our DFT code for the band edges and the permittivity, and pydefect 0.10.1 for the correction", "known_error": "Twenty-four acceptors' levels were 0.26 eV from measured ones on average, and mostly too deep, and localised holes were up to 0.8 eV too deep; formation energies were 0.5 eV off for Schottky and Frenkel pairs, nearly all in halides, and a like calculation of neutral oxygen vacancies was 0.8 eV off. All those tests but the oxygen vacancies' had VASP's energies for the supercells, and not our DFT code's. The cells weren't relaxed again in our DFT code, which would usually change the energies only slightly. A capture's relaxation and emission peak are more sensitive to that."}, "notes": ["Charges from +1 to −1 were calculated, in a supercell of 84 atoms whose images lie 9.5 Å apart. There, at one mean-value k-point, away from Γ, VASP relaxed nine defect structures with PBEsol, and then, with r²SCAN, the best at each charge that the defect held. A relaxation stops, often at its first step in the second functional, once it is predicted to gain under 4 meV more in the first or 8 meV in the second, and that gain is counted. One that runs out of steps may have up to 50 meV left. The size correction (after Kumagai and Oba) uses a static permittivity of 9.8 to 18.4 by axis.", "The remaining notes are on the crystal's structure and ground state.", "The gap in r²SCAN is typically 20 to 30% too narrow, by our tests."], "caution": "Some of these results are doubtful; see the notes after them.", "values": {"host_band_gap_eV": 6.66, "stable_charges": [0, -1], "further_charges_may_be_stable": true, "transition_levels": [{"charges": "0/-1", "above_valence_band_eV": 1.33, "below_conduction_band_eV": 5.33, "kind": "hole localised at the defect"}], "formation_energy_with_fermi_level_at_valence_band_top_eV": {"0": 1.18, "-1": 2.51}, "formation_energy_with_fermi_level_in_mid_gap_eV": -0.82, "growth_for_these_energies": {"favours_the_defect": "most", "chemical_potentials_from_elements_at_0_K_eV": {"K": -2.2, "Ba": -5.69}, "in_equilibrium_with": ["O₂ gas at 1000 K and 1 bar", "solid Sr₂MgSi₂O₇ from the Materials Project", "solid K₂MgSiO₄ from the Materials Project", "solid K₄SrSi₃O₉ from the Materials Project", "solid Sr₃MgSi₂O₈ from the Materials Project"]}, "unpaired_electrons": {"0": 1, "-1": 0}, "capture_of_a_carrier": {"charge_before": 0, "captures": "electron", "zero_phonon_line_eV": 5.33, "relaxation_energy_eV": 1.53, "mean_phonon_energy_meV": 66, "huang_rhys_factor": 23.0, "classical_barrier_to_nonradiative_capture_eV": 2.37, "emission_peak_if_radiative_eV": 3.8, "emission_width_at_300_K_eV": 0.81}}, "structure": {"cell": {"a": 5.495, "c": 7.02}, "sites": [["Ba", "1a", 0, 0, 0], ["Sr", "2d", "1/3", "2/3", 0.3381], ["Mg", "1b", 0, 0, 0.5], ["Si", "2d", "1/3", "2/3", 0.7706], ["O", "2d", "1/3", "2/3", 0.9988], ["O", "6i", 0.1751, 0.8249, 0.6771]], "relaxed_in": "r²SCAN", "starting_structure": "a calculated one from the Materials Project"}, "ground_state": {"method": "r²SCAN", "program": "our DFT code", "energy_above_hull_meV_per_atom": 0, "magnetic_order": "none"}, "notes_on_the_results": {"notes": ["Aligned by the mean electrostatic potential, HSE06's valence-band top lies 0.80 eV below r²SCAN's, and its conduction-band bottom 0.13 eV above r²SCAN's, whose gap is 5.74 eV with the supercell's settings. Unless it is said below, a deep level stays put while those edges move, so its depth changes by that edge's shift.", "The formation energies and levels are from single points in our DFT code with r²SCAN, at the same k-point, on the structures that VASP relaxed: the perfect cell's and the defect's at charges of +1, 0 and −1, and also as the trapped hole distorts it. The elements' energies are our DFT code's too, as the chemical potentials are. The structures, the spins, the orbitals that decide which states count and the relaxation that follows a capture are VASP's. So are r²SCAN's own gap and band edges above, and the energy by which the perfect crystal traps a carrier, which therefore compares only roughly with the energies here.", "At the level (0/−1) the hole is localised on a pair of O that were 3.05 Å apart. Its energy is taken from the orbital that it empties, in the distorted cell with that orbital filled, since r²SCAN would spread it out, and moves with the valence-band top from r²SCAN to HSE06. It isn't known whether the defect can turn positive, since no starting structure put a second hole into the first one's distortion.", "At a charge of −1, it has 12 O at 2.86 to 3.24 Å and 2 Mg at 3.47 Å, where Ba had 12 O at 2.81 to 3.17 Å and 2 Mg at 3.51 Å. At a charge of 0 the defect has the localised hole. It is shared by two O, which close from 3.05 to 2.46 Å and hold 44% of its orbital each.", "At a charge of 0 the defect can capture an electron from the conduction-band bottom, which frees 5.33 eV. The atoms then move, by 3.1 amu^½ Å in mass-weighted distance, and give 1.53 eV to phonons, so the emission peaks at 3.80 eV. Of that relaxation, 0.48 eV is the correction for the cell's size, mostly for the ions' polarisation beyond it. The motion and its forces are only those within the cell. By the forces that set off that motion, the phonons' mean energy is 66 meV, and so the Huang–Rhys factor is 23. That makes the band 0.75 eV wide at half its height in the cold, and 0.81 eV at 300 K. The two states' parabolas cross 2.4 eV up, which is the classical barrier to capture without light. Any error in HSE06's gap passes into these energies. Stiff modes rule the phonons' mean energy, so the Huang–Rhys factor is a lower bound. In our tests in GaN, this method's emission peaks were 0.15 to 0.9 eV too low.", "By this method a hole also traps itself in the perfect crystal, by 0.92 eV, so no more than the rest of its depth binds it to the defect.", "O₂ is taken as no richer than at 1000 K and 1 bar, and all else is at 0 K. With the Fermi level less than 4.15 eV below the conduction-band bottom its energy is below zero, so it would form until it had pushed the Fermi level back.", "Only the nearest neighbours are listed, so longer bonds may be left out. HSE06 often makes so wide a gap too narrow, by a few tenths of an eV or, in the widest, by over 2 eV, so levels may lie further from one edge or both than is given, and one just inside the true gap may be missed. The edges' error also passes into the formation energies of charged states, and of those with a shallow or localised carrier."]}, "run_times": {"this_property": ["Our DFT code, r²SCAN single point, 6 runs: from 6 s (14 atoms, 72 k-points) to 2.3 min (84 atoms, 1 k-point) on 4 vCPUs, summing to 7.7 min.", "Our DFT code, HSE06 single point (14 atoms, 36 k-points): 16 s on 16 vCPUs (AMD EPYC).", "Our DFT code, r²SCAN single point with band energies, 2 runs (14 atoms, 108 k-points): 10 s (bands at 4 k-points) and 13 s (bands at 16 k-points) on 4 vCPUs.", "Our DFT code, r²SCAN DFPT Γ-point phonons, permittivity and Born charges with their ground state (14 atoms, 72 k-points, further k-points of its own for the field's response): 21 s on 16 vCPUs (AMD EPYC).", "pydefect, finite-size charge corrections, 16 runs: 2 to 4 s each on 4 vCPUs, summing to 41 s.", "Its runs, timed or not, include those on the perfect crystal, and any on an element, but not those behind its hull of competing phases."]}}